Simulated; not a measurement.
{"formula": "La6NiIn2", "space_group": "P-62m", "property": "magnetic ground state among collinear orders", "method": {"name": "r²SCAN", "program": "dft", "known_error": "On metals with no moment on V to Ni or in an f shell in our tests, it told rightly whether a magnet has a net moment or is an antiferromagnet in 4 of 7, gave moments to 7 of 18 that have no magnetic order, and made weak magnets' moments several times too large. Its competing phases and elements may have used any of our builds. Put on one zero, their energies agreed within 0.13 meV per atom in nine of ten, but about one magnetic run in fifty ended in another state."}, "notes": ["The moments are spins alone, and a site's is that within a sphere whose radius is about 0.4 of its atom's shortest bond.", "A label such as La1 counts that element's sites, in the structure's order.", "The polarisation is averaged over about 0.1 eV.", "r²SCAN can give a metal moments that are too large, or that the real one lacks, and can choose the wrong order."], "caution": "Some of these results are doubtful; see the notes after them.", "structure": {"cell": {"a": 9.169, "c": 3.906}, "sites": [["La", "3f", 0.4058, 0, 0], ["La", "3g", 0.7691, 0, 0.5], ["Ni", "1a", 0, 0, 0], ["In", "2d", "1/3", "2/3", 0.5]], "relaxed_in": "r²SCAN", "starting_structure": "a calculated one from the Alexandria database"}, "values": {"magnetic_order": "ferrimagnetic", "kind_of_order_is_decided_in_this_method": false, "net_moment_μB_per_formula_unit": 0.88, "magnetisation_T": 0.036, "site_moments_μB": {"La1": [0.24, 0.17, -0.17], "La2": [0.11, 0.0]}, "spin_polarisation_at_fermi_level_percent": 4, "list_of_orders": [{"order": "parallel spins (0.2 μB on only 2/3 of the La)", "energy_meV_per_magnetic_atom": 0}, {"order": "spins opposed in 1/3 of the La1–La1 pairs at 4.83 Å, all at 6.44 Å and none at 6.46 Å", "energy_meV_per_magnetic_atom": 1.2}, {"order": "the ground state's order (spins opposed in 1/3 of the La1–La1 pairs at 4.83 Å, half at 6.44 Å and all at 6.46 Å)", "energy_meV_per_magnetic_atom": 1.3}, {"order": "parallel spins on La1 with the smaller La1 opposed (0.2 μB on only 2/3 of the La)", "energy_meV_per_magnetic_atom": 3.6}]}, "ground_state": {"method": "r²SCAN", "program": "dft", "energy_above_hull_meV_per_atom": 36}, "notes_on_the_results": {"notes": ["By their coarse meshes of k-points, the list's energies can be several meV off.", "The magnetic order is undecided, since the lowest states are too close to rank with confidence. One of them has opposed spins and no net moment, and the values are for another. Spins are parallel out to 3.91 Å, and opposed in 1/3 of the La1–La1 pairs at 4.82 Å and in 1/3 at 6.21 Å.", "This is the lowest state found from 13 collinear starts. The list's distances and energies, per magnetic atom, are from rougher runs with fewer k-points, on the structure relaxed from parallel spins. With the two compared states relaxed and with the full k-points, this state lies 2.5 meV per magnetic atom below parallel spins. The list leaves out further states, from +4.3 up. The atoms that count as magnetic here are half of the La.", "In its magnetic order, a distortion shifts atoms by up to 0.04 Å, which is averaged out in the structure that is given."]}}